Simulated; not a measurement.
{"formula": "GaAl3As4", "space_group": "P-43m", "property": "phonon-limited carrier mobility", "of": {"carriers": "electrons"}, "method": {"name": "Iterated Boltzmann equation with all phonons and electron–phonon matrix elements in PBEsol at the structure given, dipoles and quadrupoles included, on bands that our own script fitted to HSE06's, without spin–orbit coupling", "program": "ABINIT 10.8.3, and our DFT code for HSE06's bands", "known_error": "It leaves out defects, dopants and two-phonon scattering, and in our tests on ten mobilities it gave 0.7 to 3.2 times the measured value, and typically 1.7 times."}, "notes": ["The mobility is the ordered model's. Order can split the bands' edges, and scattering by disorder is left out, so the disordered alloy's may be several times lower.", "The remaining notes are on the crystal's structure and ground state.", "The gap in r²SCAN is typically 20 to 30% too narrow, by our tests."], "values": {"drift_mobility_300K_cm2_per_V_s": 2000, "weighted_mobility_300K_cm2_per_V_s": 130, "diffusion_coefficient_300K_cm2_per_s": 52, "momentum_relaxation_time_300K_fs": 190, "acoustic_branches_share_of_resistance_to_nearest_5_percent": 0, "conductivity_mass_300K_in_electron_masses": 0.17, "density_of_states_mass_of_all_valleys_300K_in_electron_masses": 0.16, "effective_density_of_states_300K_1e19_per_cm3": 0.16, "modelled_seebeck_coefficient_at_1e18_per_cm3_300K_microvolt_per_K": -210, "modelled_highest_power_factor_300K_microwatt_per_cm_K2": 14, "electronic_permittivity": 8.8, "static_permittivity": 10.8, "highest_phonon_energy_meV": 48}, "structure": {"cell": {"a": 5.677}, "sites": [["Ga", "1a", 0, 0, 0], ["Al", "3c", 0, 0.5, 0.5], ["As", "4e", 0.2504, 0.2504, 0.2504]], "relaxed_in": "r²SCAN", "starting_structure": "an ordered model of a disordered alloy, made by putting other elements into a structure from the Materials Project or the Crystallography Open Database and relaxing it with the learned potential PET-OMat"}, "ground_state": {"method": "r²SCAN", "program": "our DFT code", "energy_above_hull_meV_per_atom": 3, "magnetic_order": "none"}, "notes_on_the_results": {"notes": ["The electrons lie in one valley at R. The band's next minimum is 0.18 eV further from the gap, in one valley at Γ.", "The permittivities are PBEsol's, with its gap widened by 0.85 eV, as much as HSE06 widens it between PBEsol's edges. 1/ε∞ − 1/ε₀, together with the polar phonons' energy, sets how strongly those of long wavelength scatter. At shorter wavelengths the scattering keeps more of PBEsol's own screening.", "The Seebeck coefficient and the power factor are from a model with these carriers alone, in which the conductivity is a power of the energy, fitted to the Boltzmann equation's solution. The power factor is the highest within the doping that the model covers, at about 2 × 10¹⁸ per cm³. The model leaves out scattering by dopants, screening by their carriers, and phonon drag. In our tests on 19 samples of seven crystals, within the doping that it covers, the model gave 0.3 to 1.4 times the measured Seebeck coefficients, and typically 0.8 times. It gave 1.2 to 6 times four measured power factors.", "With PBEsol's own bands (conductivity mass 0.15 mₑ) and electronic permittivity (10.5), the mobility would be about 1.5 times as high. With a third as many wavevectors for the carriers, the mobility is 5% higher."]}, "run_times": {"this_property": ["ABINIT, PBEsol search for band valleys with its ground state (8 atoms): 3.0 min on 32 vCPUs (AMD EPYC).", "ABINIT, PBEsol DFPT electron–phonon coupling with its ground state and iterative Boltzmann mobilities (8 atoms, 3×3×3 q-mesh, k-meshes up to 80×80×80 near the band edge): 38 min on 60 vCPUs (Intel Xeon)."]}}